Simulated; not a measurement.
{"property": "capture of carriers at a defect's level", "host": "wurtzite GaN", "formula": "GaN", "space_group": "P6_3mc", "defect": "Mn on a site of Ga next to a vacancy of Ga", "symbol": "Mn_Ga–v_Ga", "level": "(0/-1)", "series": ["Capture at the levels of Mn_Ga–v_Ga in wurtzite GaN", "Capture at the (0/-1) level of Mn_Ga in wurtzite GaN, alone and with a neighbouring defect", "Capture at the (0/-1) level of v_Ga in wurtzite GaN, alone and with a neighbouring defect"], "method": "Every value is calculated by DFT, and not measured, in our plane-wave PAW DFT code. Each is under its method's name: the screened hybrid HSE06; DD-r²SCAN, which is r²SCAN with a share of 1/ε∞ = 0.184 of unscreened exact exchange; the middle-range hybrid HISS; or plain r²SCAN, whose gap is too narrow. The cell has 156 sites, on r²SCAN's lattice, with one mean-value k-point and smooth cutoffs centred on 480 eV (HSE06 and HISS) and 510 eV (DD-r²SCAN and r²SCAN). Each charge's start came from a search of many sites, shapes and spins in r²SCAN and HSE06, on an earlier build. HSE06 relaxed those starts. To find two states that a downhill path joins, one charge's structure is then given the other charge and relaxed. Each method relaxed both states at those spins, and followed each along the line through the minima, with closed shells kept unpolarised. Lower electronic states were searched for at both minima's structures, and not at the other points. The points take a looser SCF tolerance than the default, which moved a test's energy by under 0.2 meV. Where the carrier leaves its orbital on the defect, the difference of the two curves is extended as a straight line. Levels have Kumagai and Oba's correction (Phys. Rev. B 89, 195205), and count from that method's own band edges. The ions beyond the cell are added, as a second vibration that a point charge displaces, to the relaxation energies, Huang–Rhys factors, light, barriers and cross-sections. Cross-sections follow Alkauskas, Yan and Van de Walle (Phys. Rev. B 90, 075202), on each method's anharmonic curves. All take HSE06's electron–phonon coupling with the bands within 26 meV of the edge, uncorrected for the cell's charge, and a point charge's Sommerfeld factor at HSE06's harmonic mean mass. That analysis is by our own code. There is no spin–orbit coupling, dispersion term, vibrational entropy or narrowing of the gap by vibrations.", "lab_check": {"result": "This kind missed most of the marks that were set before it was compared with measurements. Only its levels passed. The figures are HSE06's, mostly for Si, Ge and GaN, and no gate oxide or silicon nitride was checked.", "levels": "Passed in HSE06 and DD-r²SCAN, and missed in the other two. 55 of 57 were found, and missed by 0.13 eV on average (10% of the gap), and by up to 0.67. DD-r²SCAN's missed by 0.13, HISS's by 0.18 and r²SCAN's by 0.28. Differences within a host missed by 0.14 eV, which is 90% of their mean size, though those over 0.2 eV had the right sign in 93% of pairs. The only three in oxides (Ga₂O₃ and ZnO) were all about 0.4 eV too shallow (34 to 71% of their depth). HSE06's gaps of GaN and AlN are 8% too narrow, and the other hybrids' 5 to 16% too wide. Oxides' gaps may be further off.", "relaxation_energies": "Missed. 20 were too large by 0.17 eV on average (53% of the measured mean), as an offset and not a factor, and the other hybrids' were larger still. In GaN about 0.07 eV of that comes from how the measured ones are defined. Changes within a host were good to 28%, and those over 0.1 eV had the right sign in 96% of pairs. Ten phonon energies were 37% too low, largely as they leave out the ions beyond the cell.", "light": "Missed. All 16 energies were too low, by 0.45 eV on average (17%; DD-r²SCAN's missed by 12% and HISS's by 11%) and by up to 1.3 in ZnO, though changes over 0.2 eV within a host all had the right sign. Ten widths in GaN were within 11% on average, but their order was unreliable.", "cross_sections": "Missed badly. 30 of 44 got a value. The 16 that release under three times their relaxation energy were off by a median factor of 10, and by up to 10⁵. The other 14 were off by a median factor of about 6,000, and by up to 10¹⁰ or more, nearly all too low, as were all 7 at attractive centres.", "barriers": "Missed. The cross-sections' own had a value for only 11, which missed by 0.02 eV on average, or as much as their size. Of the 16 classical barriers on the curves, 8 were under 0.1 eV, and the rest were 0.12 to 2.3 eV. So a high barrier or a small cross-section here doesn't show that the real capture is slow."}, "known_error": "A random sample, of 69 levels of 25 defects, was repeated in HSE06 in a cell about twice as large, at one k-point. In gaps over 2 eV the levels moved by 0.3% of the gap on average, the relaxation energies by 1.5% of their mean and the barriers by 5% of theirs. In narrower gaps those were 1.3%, 7% and 27%, the last mostly in a few cases. Cross-sections typically moved under twofold, but at worst by over 10⁵ (in Ge). By the later, fuller set of those repeats, about one in nine distances between the minima, and one in seven Huang–Rhys factors, moved by 10% or more. Searching 26 crossings in all coordinates changed their barriers by about 20% of their mean, and lowered 5 by over 0.1 eV. In a small cell, VASP's HSE06 repeated 172 sums of the two relaxation energies to 0.3% of their mean in the wider gaps, and to 0.5% in the narrower. In one more it ended in another electronic state, and was 55% higher. A barrier that rests on an extended curve is rough. Searching 61 defects again, with three times the random moves, found a lower state at 7 of their 183 stable charges (4%).", "definitions": "Q is the mass-weighted distance along the straight line from the higher charge's minimum (x = 0) to the lower's (x = 1). A charge's relaxation energy is its energy at the other's structure above its own minimum. Its phonon energy is from the cell's curvature along Q about that minimum, and its Huang–Rhys factor counts the phonons in its relaxation. A barrier on the curves is the least classical energy at which the two states meet, with the carrier at its band's edge. Tunnelling or a crossing off the line can make a real activation energy far lower, and a repulsive centre's field adds to it. Marcus's is (released − λ)²/4λ, for the mean relaxation energy λ, where the two are within twofold. A capture is inverted if it releases more than the final charge's relaxation energy. Light's energies are vertical ones, between the level and that band's edge. They're given where they lie in the gap and both charges keep the carrier on the defect, and don't show that it glows. A width is at half height, for a Gaussian. It takes one vibration along the line for all those in the cell, and so is narrower than they would give wherever soft and stiff ones both take part. A cross-section is for direct capture by many phonons alone, into one final structure, and is the coefficient over √(3kT/m), with the density-of-states mass. It leaves out capture through excited or hydrogen-like states, other vibrations, Auger capture and light, so a real one can be far larger. The carrier is taken to be in its band, though many oxides trap holes by themselves. A host's atom between the sites, with an empty site beside it, has sometimes just swung aside by about 1 Å, with its bonds whole. A small v is a vacancy.", "notes_with_values_in_HSE06_unless_they_name_another_method": ["Some of these results are doubtful; see the notes after them."], "band_gap_eV": {"HSE06": 3.21, "DD-r²SCAN": 3.69, "r²SCAN": 2.36}, "level_above_valence_band_eV": {"HSE06": 1.42, "DD-r²SCAN": 1.71, "r²SCAN": 0.97}, "distance_between_the_minima_u½Å": {"HSE06": 1.73, "DD-r²SCAN": 1.76, "r²SCAN": 1.38}, "longest_move_of_an_atom_Å": {"HSE06": 0.12, "DD-r²SCAN": 0.12, "r²SCAN": 0.07}, "part_of_each_relaxation_energy_from_ions_beyond_the_cell_eV": 0.14, "states": [{"charge": 0, "net_spin_μB": 5, "structure_in_HSE06": "One Mn lies on a 4-fold site of Ga, with 4 N at 1.71 to 1.98 Å. A 4-fold site of Ga is empty, 3.15 Å from the Mn.", "relaxation_energy_eV": {"HSE06": 0.5, "DD-r²SCAN": 0.57, "r²SCAN": 0.37}, "phonon_energy_meV": {"HSE06": 35, "DD-r²SCAN": 36, "r²SCAN": 29}, "Huang_Rhys_factor": {"HSE06": 12.0, "DD-r²SCAN": 13.0, "r²SCAN": 9.3}}, {"charge": -1, "net_spin_μB": 4, "structure_in_HSE06": "One Mn lies on a 4-fold site of Ga, with 4 N at 1.71 to 1.98 Å. A 4-fold site of Ga is empty, 3.14 Å from the Mn.", "relaxation_energy_eV": {"HSE06": 0.57, "DD-r²SCAN": 0.64, "r²SCAN": 0.37}, "phonon_energy_meV": {"HSE06": 37, "DD-r²SCAN": 38, "r²SCAN": 35}, "Huang_Rhys_factor": {"HSE06": 13.0, "DD-r²SCAN": 15.0, "r²SCAN": 8.0}}], "electron_capture": {"reaction": "Mn_Ga–v_Ga(0) + e⁻ → Mn_Ga–v_Ga(-1)", "centre": "neutral", "energy_released_eV": {"HSE06": 1.79, "DD-r²SCAN": 1.98, "r²SCAN": 1.4}, "barrier_rests_on_an_extended_curve_in": "HSE06, DD-r²SCAN, HISS and r²SCAN", "barrier_on_the_curves_eV": {"HSE06": "0.6 to 1.2, by where the extension begins"}, "Marcus's_barrier_eV": {"HSE06": 0.74, "DD-r²SCAN": 0.78, "r²SCAN": 0.73}, "emitted_light_eV": {"HSE06": 1.22, "DD-r²SCAN": 1.33, "r²SCAN": 1.03}, "its_width_at_0_K_eV": {"DD-r²SCAN": 0.41, "r²SCAN": 0.31}, "absorbed_light_that_frees_the_carrier_eV": {"HSE06": 2.29, "DD-r²SCAN": 2.54, "r²SCAN": 1.77}, "direct_multiphonon_cross_section_at_300_K_cm²": {"DD-r²SCAN": 1.9e-24, "r²SCAN": 6.8e-24}, "in_HSE06": {"coupling_eV_per_u½Å": 0.0008, "coupling_taken_at": "Mn_Ga–v_Ga(-1)", "Sommerfeld_factor_at_300_K": 1.0}}, "hole_capture": {"reaction": "Mn_Ga–v_Ga(-1) + h⁺ → Mn_Ga–v_Ga(0)", "centre": "attractive", "energy_released_eV": {"HSE06": 1.42, "DD-r²SCAN": 1.71, "r²SCAN": 0.97}, "barrier_rests_on_an_extended_curve_in": "DD-r²SCAN and HISS", "barrier_on_the_curves_eV": {"DD-r²SCAN": "0.5 to 1.0, by where the extension begins"}, "Marcus's_barrier_eV": {"HSE06": 0.37, "DD-r²SCAN": 0.51, "r²SCAN": 0.24}, "emitted_light_eV": {"HSE06": 0.92, "DD-r²SCAN": 1.15, "r²SCAN": 0.6}, "its_width_at_0_K_eV": {"HSE06": 0.33, "r²SCAN": 0.33}, "absorbed_light_that_frees_the_carrier_eV": {"HSE06": 1.99, "DD-r²SCAN": 2.36, "r²SCAN": 1.33}, "doubts_on_the_cross_section": "An attractive centre often captures much faster through its hydrogen-like states.", "direct_multiphonon_cross_section_at_300_K_cm²": {"HSE06": 3.1e-19, "r²SCAN": 3e-16}, "its_range_among_the_hybrids_in_decades": 0.7, "in_HSE06": {"coupling_eV_per_u½Å": 0.059, "coupling_taken_at": "Mn_Ga–v_Ga(-1)", "Sommerfeld_factor_at_300_K": 12.0, "coefficient_at_300_K_cm³_per_s": 3.2e-12, "cross_section_cm²": {"150 K": 2.9e-19, "450 K": 5.7e-19}, "its_activation_energy_near_300_K_eV": 0.02}}, "agreement_between_methods": {"the_level_lies": {"in the gap's lower half": "HSE06, DD-r²SCAN, HISS and r²SCAN"}, "the_electron's_capture_is": {"inverted": "HSE06, DD-r²SCAN, HISS and r²SCAN"}, "the_hole's_capture_is": {"inverted": "HSE06, DD-r²SCAN, HISS and r²SCAN"}, "range_of_λ_among_the_hybrids_as_percent_of_its_mean": 30}, "atoms_in_HSE06": {"orbital_that_takes_the_carrier": "By Löwdin's projections at x = 0.5 and one k-point, which can make like atoms differ, it has 61% on N7 (mostly p) and 13% on N5 (mostly p), and 4% on the half of the atoms that is furthest from the defect.", "bonds_and_near_distances_that_change_most_Å_from_0_to_-1": ["N6–N7 3.615 → 3.523", "Ga1–N7 1.933 → 1.851", "N1–N7 3.648 → 3.567", "N7–Ga2 1.926 → 1.856", "Ga3–N7 1.926 → 1.858", "N6–N5 3.428 → 3.484", "N2–Ga1 1.944 → 1.989", "Ga3–N9 1.951 → 1.986", "Ga3–N8 1.934 → 1.968"], "shortest_distances_between_a_vacancy's_neighbours_Å": ["N–N 3.43 → 3.40 (3.18 in the perfect crystal)", "N–N 3.43 → 3.48 (3.18 in the perfect crystal)", "N–N 3.61 → 3.52 (3.18 in the perfect crystal)", "N–N 3.65 → 3.57 (3.18 in the perfect crystal)", "N–N 3.59 → 3.64 (3.18 in the perfect crystal)", "N–N 3.65 → 3.66 (3.18 in the perfect crystal)"], "columns": "atom | place at x = 0, in Å from the defect's middle | move to x = 1, in Å | moments at x = 0 and 1, in μB | Bader charges likewise", "nearest_atoms": ["Mn1 | 0.00 -0.92 -1.28 | 0.00 0.01 0.00 | 3.02 3.04 | 1.63 1.63", "N1 | 0.00 -1.20 0.41 | 0.01 -0.01 0.00 | -0.25 -0.27 | -1.29 -1.28", "N2 | 0.00 0.89 -1.93 | -0.01 0.00 -0.01 | 0.01 0.00 | -1.61 -1.61", "N3 | 1.62 -1.83 -1.94 | 0.00 0.00 0.00 | 0.06 0.05 | -1.65 -1.66", "N4 | -1.62 -1.83 -1.94 | 0.00 0.00 -0.01 | 0.06 0.06 | -1.65 -1.66", "N5 | 0.00 0.93 3.29 | 0.02 -0.02 0.06 | 0.10 0.02 | -1.62 -1.65", "N6 | 1.81 1.96 0.56 | 0.01 0.00 -0.01 | 0.74 0.75 | -1.23 -1.22", "N7 | -1.81 1.96 0.56 | 0.10 -0.05 0.03 | 0.74 0.02 | -1.23 -1.65", "Ga1 | -1.60 1.83 -1.35 | -0.02 0.01 0.10 | 0.04 0.01 | 1.70 1.68", "Ga2 | -1.58 3.72 1.31 | -0.01 -0.09 -0.04 | 0.03 0.00 | 1.70 1.69", "Ga3 | -3.22 0.89 1.31 | 0.08 0.06 -0.04 | 0.03 0.00 | 1.70 1.69", "N8 | -3.20 -0.92 0.63 | 0.00 0.01 0.00 | 0.00 0.00 | -1.69 -1.69", "N9 | -4.79 1.83 0.64 | -0.02 0.00 0.00 | 0.03 0.00 | -1.68 -1.69"]}, "curves_in_HSE06": {"columns": "x | Q in u½Å | the cell's energy in eV above its own minimum, of Mn_Ga–v_Ga(0) | of Mn_Ga–v_Ga(-1). Brackets mark a point that the curve leaves out, as one charge's electrons are changing their state there or before it, and a dash one that wasn't obtained.", "points": ["-2.48 | -4.29 | 2.586 | –", "-1.81 | -3.12 | 1.392 | –", "-1.18 | -2.03 | 0.598 | –", "-0.58 | -1.00 | 0.146 | (0.671)", "0.00 | 0.00 | 0.000 | (0.428)", "0.25 | 0.43 | 0.026 | 0.262", "0.50 | 0.86 | 0.102 | 0.120", "0.75 | 1.30 | 0.218 | 0.031", "1.00 | 1.73 | 0.356 | 0.000", "1.54 | 2.66 | 0.699 | 0.146", "2.08 | 3.60 | (1.249) | 0.606", "2.64 | 4.56 | – | 1.403", "3.22 | 5.57 | – | 2.601"]}, "host_crystal": {"primitive_cell_Å": ["3.1839 0.0000 0.0000", "-1.5920 2.7574 0.0000", "0.0000 0.0000 5.1846"], "supercell_matrix": [[3, -1, 1], [-2, -3, 2], [1, -2, -2]], "nearest_image_Å": 12.6, "means_over_directions_in_r²SCAN": {"optical_permittivity": 5.43, "static_permittivity": 9.95, "mean_longitudinal_optical_phonon_meV": 91}, "masses_of_one_band_and_valley_in_HSE06": {"electron": {"density_of_states": 0.2, "harmonic_mean": 0.2}, "hole": {"density_of_states": 1.4, "harmonic_mean": 0.51}}}, "notes_on_the_results": {"notes_with_values_in_HSE06_unless_they_name_another_method": ["In the search for starts Mn_Ga–v_Ga(0) had another spin within 0.1 eV, so its spin is undecided.", "In r²SCAN the search's lowest Mn_Ga–v_Ga(0) had a net spin of 1 μB, but that method's values here are at HSE06's spin.", "At the other charge's structure Mn_Ga–v_Ga(0) has a lower electronic state than the one whose values are given: by 0.13 eV in r²SCAN (net spin 3.8 μB).", "One carrier changes the net spin by only 1 μB, so no single capture joins the two charges' lowest states.", "In HSE06 the range of the electron's barrier includes an extension from a point at which two orbitals seem to mix, which tends to be too high.", "In HSE06 the carrier moves to other atoms on the way to the valence band, and the curves follow it. Its first orbital might give a lower barrier.", "In HSE06 the carrier changes its orbital on the defect between the minima. The curves keep to one orbital, so barriers beyond that change are less sure.", "In DD-r²SCAN the range of the hole's barrier includes an extension from a point at which two orbitals seem to mix, which tends to be too high.", "In DD-r²SCAN the curves leave out one or more points at or between the minima, from where the energy or slope breaks from their trend, so barriers beyond that are less sure.", "In HISS Mn_Ga–v_Ga(-1) changes its electronic state on the way to the conduction band, probably as its remaining hole hops to the carrier's atom. Its curve is extended from before that change."]}, "run_times": ["HSE06 relaxation and search for lower electronic states in our DFT code, 3 runs (155 atoms): 29 to 54 s each on one H200.", "HSE06 in our DFT code: both charges' relaxations, the points of both curves, and the searches for lower electronic states (155 atoms): 267 s on one H200.", "HSE06 relaxation of the perfect supercell, and band edges in the primitive cell, in our DFT code (156 atoms): 19 s on one H200.", "HSE06 electron–phonon couplings with the band edges in our DFT code (155 atoms): 149 s on one H200.", "DD-r²SCAN in our DFT code: both charges' relaxations, the points of both curves, and the searches for lower electronic states (155 atoms): 314 s on one H200.", "DD-r²SCAN relaxation of the perfect supercell, and band edges in the primitive cell, in our DFT code (156 atoms): 17 s on one H200.", "HISS in our DFT code: both charges' relaxations, the points of both curves, and the searches for lower electronic states (155 atoms): 433 s on one H200.", "HISS relaxation of the perfect supercell, and band edges in the primitive cell, in our DFT code (156 atoms): 28 s on one H200.", "r²SCAN in our DFT code: both charges' relaxations, the points of both curves, and the searches for lower electronic states (155 atoms): 1,269 s on 32 vCPUs (AMD EPYC).", "r²SCAN relaxation of the perfect supercell, and band edges in the primitive cell, in our DFT code (156 atoms): 12 s on one H200."]}